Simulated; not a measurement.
{"formula": "RbZnTiCl6", "space_group": "C2", "property": "magnetic ordering temperature, exchange couplings and magnons", "method": {"name": "r²SCAN+U+rVV10 (U = 1.4 eV on Ti) fit to collinear orders' energies, with a classical Monte Carlo", "program": "The DFT code and UppASD 6.0.2", "known_error": "On oxides and fluorides with a U it was mostly too low, and came within a quarter of the measured ordering temperature for 7 of 9 in our first test but only 1 of 11 in a second, where it gave 0.1 to 2 times the measured one, and it was far too high for a ferromagnetic iodide."}, "notes": ["These values belong to the calculated collinear order, which may well not be the real one, and another order would have others.", "The couplings are from the energies of collinear orders, with the relaxed crystal held. 11 runs were made, in cells of up to 36 atoms. The k-meshes have 8 to 24 points.", "The model leaves out anisotropy, which can hold a collinear order against a small gain.", "The Curie–Weiss temperature is much rougher than an ordering temperature, and can have the wrong sign where couplings compete.", "A coupling's neighbours are the number of such pairs that an atom of its first site has, on average.", "With the same couplings, quantum spins S would have mean-field and Curie–Weiss temperatures (S + 1)/S times as large as these classical ones.", "With a U the couplings and magnons may still be too strong. Classical spins order too low, which can hide that in the temperature.", "The remaining notes are on the crystal's structure and ground state.", "The crystal's structure is within 0.1 Å of space group P312.", "In our tests on five chlorides and bromides, the gap in r²SCAN with a U was up to 1.5 eV too narrow.", "r²SCAN+U+rVV10 can choose the wrong magnetic order, or give one to a crystal that really has none.", "A U can give moments to a compound with one d electron that really has none, as it does the metal SrVO₃, and VO₂, whose ions really pair.", "With a U, an order of the d orbitals can distort a crystal far more than it really does."], "caution": "Some of these results are doubtful; see the notes after them.", "values": {"neel_temperature_K": null, "mean_field_temperature_K": null, "curie_weiss_temperature_K": -1.0, "model_keeps_the_order": false, "magnon_bandwidth_meV": null, "mean_spins_with_what_they_induce_μB": {"Ti": 1.0}, "chief_couplings": [{"pair": "Ti–Ti", "distance_Å": 6.36, "neighbours": 2, "spins": "opposed", "J_meV": -0.26}, {"pair": "Ti–Ti", "distance_Å": 6.36, "neighbours": 4, "spins": "half opposed", "J_meV": 0.07}, {"pair": "Ti–Ti", "distance_Å": 7.21, "neighbours": 2, "spins": "opposed", "J_meV": 0.0}]}, "structure": {"cell": {"a": 6.366, "b": 10.992, "c": 7.207, "beta": 90.32}, "sites": [["Rb", "2a", 0, 0, 0], ["Zn", "2b", 0, 0.3294, 0.5], ["Ti", "2b", 0, 0.6665, 0.5], ["Cl", "4c", 0.1295, 0.4999, 0.6919], ["Cl", "4c", 0.1829, 0.8135, 0.6927], ["Cl", "4c", 0.1879, 0.186, 0.696]], "relaxed_in": "r²SCAN+U+rVV10 (U = 1.4 eV on Ti)", "starting_structure": "a calculated one from the Alexandria database"}, "ground_state": {"method": "r²SCAN+U+rVV10", "program": "dft", "energy_above_hull_meV_per_atom": 32, "magnetic_order": "antiferromagnetic", "kind_of_order_is_decided_in_this_method": false}, "notes_on_the_results": {"notes": ["They are fitted to E = −Σ J e·e over pairs of unit vectors, so a positive J favours parallel spins. There are 4 couplings, out to 7.2 Å, which take in those of longer bonds. The fit misses the energies by 0.00 meV per spin, where those energies span 0.66 meV per spin.", "All of one atom's couplings add up to: Ti +0.53 meV. In such a sum each counts as positive where it favours this order. In the model, parallel spins lie 0.39 meV per spin above this order, with the structure held.", "Cooled in UppASD, the model ends in a spiral or canted state, 0.01 meV per spin below this order. That gain is 2.6% of the cooled state's energy. In that state the Ti–Ti pairs at 6.36 Å that are opposed in this order have a mean cosine of −0.48, and the Ti–Ti pairs at 6.36 Å that are parallel in this order have a mean cosine of +0.22.", "In a classical Monte Carlo (UppASD) the cooled state orders at 0.45 K, against 2.1 K in mean field. Since that state isn't the collinear order that was calculated, neither of its temperatures is given as a value. In one direction its order has next to no stiffness, since its layers or chains are hardly coupled or since couplings cancel, and a lone layer or chain of such spins never quite orders. So the Monte Carlo's figure is only an estimate: the temperature at which the order spreads across the finite sample that was simulated, or across one of its layers. Whether and where the real crystal orders would depend on its anisotropy and on quantum fluctuations, which are left out.", "The remaining notes are on the crystal's structure and ground state.", "The crystal's relaxation began in space group P312 with 9 atoms in the primitive cell, and didn't keep that symmetry.", "The magnetic order is undecided, since the lowest states are too close to rank with confidence.", "The gap depends on the order: in r²SCAN+U+rVV10 and on the same k-points, another state, with a net moment of 1.0 μB per formula unit, has a gap that is 0.14 eV narrower."]}, "run_times": {"this_property": ["r²SCAN+U+rVV10 single point, 11 runs (spin-polarised): from 16 s (18 atoms, 24 k-points) to 45 s (36 atoms, 12 k-points) on 16 vCPUs (Intel Xeon), summing to 5.6 min.", "UppASD, classical Heisenberg Monte Carlo temperature scan with the model's ground state (2 spins and 8 couplings per cell, supercells of some thousands of spins): 33 s on 16 vCPUs (AMD EPYC).", "Together these used 98 vCPU-minutes."]}}